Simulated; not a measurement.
{"formula": "HgZnO2", "space_group": "Pna2_1", "property": "band gap", "method": {"name": "HSE06, without phonons or spin–orbit coupling, but for the values that name the coupling", "program": "dft", "known_error": "In our tests on 31 oxides and halides of Zn, Cd, Ga, In, Ge, Sn or Sb, HSE06's gap was nearly always narrower than the measured one, by 0.55 eV on average."}, "notes": ["The change that spin–orbit coupling makes to the gap is from HSE06 made self-consistent with it.", "Coordinates of k are in the reciprocal axes of the conventional cell."], "values": {"band_gap_eV": 2.65, "gap_type": "indirect", "valence_top_at": "zone-boundary point k = (0, 0.5, 0.5)", "conduction_bottom_at": "Γ", "least_direct_gap_eV": 2.92, "least_direct_gap_at": "Γ", "band_gap_with_spin_orbit_eV": 2.65, "least_direct_gap_with_spin_orbit_eV": 2.94}, "structure": {"cell": {"a": 5.947, "b": 7.031, "c": 6.069}, "sites": [["Hg", "4a", 0.0263, 0.1271, 0], ["Zn", "4a", 0.065, 0.3777, 0.4041], ["O", "4a", 0.017, 0.4057, 0.0816], ["O", "4a", 0.1072, 0.8523, 0.9519]], "relaxed_in": "r²SCAN", "starting_structure": "a calculated one from the Alexandria database"}, "ground_state": {"method": "r²SCAN", "program": "dft", "energy_above_hull_meV_per_atom": 87, "band_gap_eV": 1.44, "band_gap_with_spin_orbit_eV": 1.45, "magnetic_order": "none"}, "notes_on_the_results": {"notes": ["The remaining notes are on the crystal's structure and ground state.", "Another structure of this formula, one built by analogy with a form of HgCdO₂, in space group R-3m, lies 29 meV per atom below the crystal."]}, "run_times": {"this_property": ["HSE06 single point with band energies, 2 runs (16 atoms): 30 s (3×3×3 k-mesh, bands at 1 k-point) and 69 s (64 k-points, bands at 2 k-points) on 16 vCPUs (AMD EPYC).", "HSE06+SOC single point with band energies (16 atoms, 3×3×3 k-mesh, bands at 1 k-point): 3.2 min on 32 vCPUs (AMD EPYC).", "Together these used 2.1 vCPU-hours."]}}